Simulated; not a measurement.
{"formula": "V4MnAl", "space_group": "C2/m", "property": "magnetic ground state among collinear orders", "method": {"name": "r²SCAN", "program": "dft", "known_error": "On metals of V to Ni other than oxides and halides in our tests, it told rightly whether a magnet has a net moment or is an antiferromagnet in 82 of 96, made strong magnets' net moments 14% too large on average, and gave moments to 13 of 22 that have no magnetic order. Its competing phases and elements may have used any of our builds. Put on one zero, their energies agreed within 0.13 meV per atom in nine of ten, but about one magnetic run in fifty ended in another state."}, "notes": ["The moments are spins alone, and a site's is that within a sphere whose radius is about 0.4 of its atom's shortest bond.", "A label such as V1 counts that element's sites, in the structure's order.", "Plain r²SCAN's moments in the antiferromagnetic metals that we tested were about right where the measured ones are large, but 1 to 2 μB too high where those are about 2 μB or less. Plain r²SCAN also gives moments, small or large, to many metals that have no magnetic order."], "caution": "Some of these results are doubtful; see the notes after them.", "values": {"magnetic_order": "antiferromagnetic", "kind_of_order_is_decided_in_this_method": true, "net_moment_μB_per_formula_unit": 0.0, "site_moments_μB": {"V1": [1.04, -1.04], "V2": [0.87, -0.87], "Mn": [2.47, -2.47]}, "list_of_orders": [{"order": "the ground state's order (spins opposed in none of the V1–V1 pairs at 2.47 Å, all of the Mn–V1 pairs at 2.47 Å and all of the V1–V2 pairs at 2.55 Å)", "energy_meV_per_magnetic_atom": -15.1}, {"order": "spins opposed in none of the V1–V1 pairs at 2.47 Å, all of the Mn–V1 pairs at 2.47 Å and none of the V1–V2 pairs at 2.55 Å (0.7 μB on V)", "energy_meV_per_magnetic_atom": 0}, {"order": "spins opposed in half of the V1–V1 pairs at 2.47 Å, all of the Mn–V1 pairs at 2.47 Å and all of the V1–V2 pairs at 2.55 Å (0.4 to 0.8 μB on V and 1.9 μB on Mn)", "energy_meV_per_magnetic_atom": 8.0}, {"order": "spins opposed in all of the V1–V1 pairs at 2.47 Å, all of the Mn–V1 pairs at 2.47 Å and all of the V1–V2 pairs at 2.55 Å (0.5 to 0.9 μB on V)", "energy_meV_per_magnetic_atom": 8.1}]}, "structure": {"cell": {"a": 8.988, "b": 4.211, "c": 5.214, "beta": 124.98}, "sites": [["V", "4i", 0.3212, 0, 0.1526], ["V", "4i", 0.3396, 0, 0.658], ["Mn", "2a", 0, 0, 0], ["Al", "2c", 0, 0, 0.5]], "relaxed_in": "r²SCAN", "starting_structure": "a calculated one from the Alexandria database"}, "ground_state": {"method": "r²SCAN", "program": "dft", "energy_above_hull_meV_per_atom": 119}, "notes_on_the_results": {"notes": ["By their coarse meshes of k-points, the list's energies can be several meV off.", "Spins are opposed in all of the Mn–V1 pairs at 2.52 Å and in all of the V1–V2 pairs at 2.54 Å.", "This is the lowest state found from 34 collinear starts. The list's distances and energies, per V or Mn atom, are from rougher runs with fewer k-points, on the structure relaxed from parallel spins. With the two compared states relaxed and with the full k-points, this state lies 18.3 meV per V or Mn atom below the state that parallel spins led to. Some spins of a parallel start turned over by themselves, so there is no relaxed parallel state to compare with. The list leaves out further states, from +19.5 up."]}}